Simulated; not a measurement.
{"formula": "Sc5PdGa2", "space_group": "I4/mcm", "property": "orbital make-up of the electronic states", "method": {"name": "r²SCAN, with Löwdin's projections of the states", "program": "our DFT code", "known_error": "In our tests on 61 crystals, our DFT code and VASP agreed within 0.05 eV on a centre and 1 point on a share nine times in ten, but another choice of orbitals often changes a share by 10 to 60% of itself, and typically moves a centre by 0.1 eV, or by 0.3 for an early metal's d and 0.7 for a metal's p."}, "notes": ["Our DFT code projects the states on free atoms' orbitals, made orthogonal by Löwdin's method, and our own script averages over energy, so counts and shares are approximate.", "A shell's centre is the mean energy of the middle 80% of its filled states, over all its element's atoms, and its marks are the means around their 10% and 90% points. Its count includes its share of the bonds, so a formally empty shell has one too.", "Energies are from the Fermi level, and states are counted down to −12 eV, or −17 for Sc 3d, Ga 4s and Ga 4p. A shell may have gaps between its marks, so its centre is a mean and needn't be a level. Weight in a distant band can pull a mark far out, and the centre too.", "Densities of states are of both spins, and are converged to about 5%, except beside narrow peaks and in dips. Those at the Fermi level are averaged over about 0.1 eV, so beside a steep edge they take in its tail.", "The rest of the states lies in shells that aren't named, such as most elements' outer s, or in no orbital, as between the atoms. Most metals' empty p shells aren't projected on, so their neighbours' counts and shares take in part of that weight.", "The d shell of Sc is wide enough to take in part of the neighbours' states, so its weight in the filled states and at the Fermi level can be too high."], "values": {"filled_shells": {"Sc 3d": {"electrons_per_atom": 1.7, "centre_eV": -1.41, "lower_mark_eV": -4.1, "upper_mark_eV": -0.2}, "Pd 4d": {"electrons_per_atom": 9.3, "centre_eV": -3.38, "lower_mark_eV": -3.6, "upper_mark_eV": -2.9}, "Ga 4s": {"electrons_per_atom": 1.2, "centre_eV": -6.51, "lower_mark_eV": -8.3, "upper_mark_eV": -3.2}, "Ga 4p": {"electrons_per_atom": 2.8, "centre_eV": -2.04, "lower_mark_eV": -5.2, "upper_mark_eV": -0.5}}, "states_at_the_fermi_level_per_eV_per_atom": 0.7, "mean_states_per_eV_per_atom_in_ranges_from_the_fermi_level": {"−1.5 to 0 eV": 0.81, "−0.3 to 0 eV": 0.72, "0 to 0.3 eV": 0.92, "0 to 1.5 eV": 1.15}, "shares_at_the_fermi_level_percent": {"Sc 3d": 77, "Ga 4p": 6, "Pd 4d": 2, "the rest": 15}, "states_at_the_fermi_level_per_eV_per_atom_of_its_element": {"Sc 3d": 0.86, "Pd 4d": 0.11, "Ga 4s": 0.012, "Ga 4p": 0.15}}, "structure": {"cell": {"a": 7, "c": 13.457}, "sites": [["Sc", "4c", 0, 0, 0], ["Sc", "16l", 0.1703, 0.6703, 0.148], ["Pd", "4a", 0, 0, 0.25], ["Ga", "8h", 0.374, 0.874, 0]], "relaxed_in": "r²SCAN", "starting_structure": "a calculated one from the Alexandria database"}, "ground_state": {"method": "r²SCAN", "program": "our DFT code", "energy_above_hull_meV_per_atom": 62, "magnetic_order": "none"}, "notes_on_the_results": {"notes": ["Within 1.5 eV of the Fermi level the density of states, per eV and atom and averaged over about 0.1 eV, is highest (1.39) at +0.85 eV. It stays above half of that from +0.08 to +1.43 eV. Within 1.5 eV of the Fermi level it is lowest (0.45) at the lower end of that range."]}, "run_times": {"this_property": ["Our DFT code, r²SCAN single point with density of states (16 atoms, 6×6×6 k-mesh, 11×11×11 k-mesh for the density of states): 41 s on 16 vCPUs (Intel Xeon)."]}}